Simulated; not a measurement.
{"formula": "KVO2(SO4)·3H2O", "space_group": "P2_1", "property": "Bader charges", "method": {"name": "r²SCAN, with Bader's analysis of the density", "program": "our DFT code", "known_error": "In our tests on over 100 crystals, our DFT code's and VASP's mean charges of an element differed by 0.01 e in the median, and by about 0.3 e at most, in perchlorates, where our DFT code's match a calculation with all the electrons."}, "notes": ["Sites are numbered by element in the order of the structure's list, and are given only where an element's atoms differ by 0.05 e or more.", "A Bader charge is not an oxidation state: in a salt it's usually smaller, and in an alloy it also counts how the atoms share the space.", "Our own script averages the atoms' charges, and gives any maximum of the density on a bond between two like atoms of a non-metal or metalloid to those atoms.", "The remaining notes are on the crystal's structure and ground state.", "In a chromate or an alkali metal's vanadate, the gap in r²SCAN can be too wide, as four were by 15 to 23% in our tests."], "values": {"mean_charges_e": {"K": 0.9, "V": 2.3, "H": 0.63, "S": 4.08, "O": -1.23}, "charges_of_unlike_sites_e": {"O1": -0.83, "O2": -1.28, "O3": -0.95, "O4": -1.36, "O5": -1.24, "O6": -1.22, "O7": -1.37, "O8": -1.42, "O9": -1.42}, "mean_basin_volumes_Å3": {"K": 19.6, "V": 6.7, "H": 1.8, "S": 3.5, "O": 16.1}}, "structure": {"cell": {"a": 6.199, "b": 9.666, "c": 6.536, "beta": 107.1}, "sites": [["K", "2a", 0.1963, 0, 0.1868], ["V", "2a", 0.1162, 0.3459, 0.3747], ["H", "2a", 0.0368, 0.1131, 0.6584], ["H", "2a", 0.1841, 0.6174, 0.2606], ["H", "2a", 0.2677, 0.5583, 0.6941], ["H", "2a", 0.3095, 0.4229, 0.8201], ["H", "2a", 0.3914, 0.6937, 0.0764], ["H", "2a", 0.4722, 0.2015, 0.6862], ["S", "2a", 0.4189, 0.8516, 0.7338], ["O", "2a", 0.0418, 0.2903, 0.1325], ["O", "2a", 0.0571, 0.5579, 0.2744], ["O", "2a", 0.1834, 0.2048, 0.5209], ["O", "2a", 0.1849, 0.8739, 0.5833], ["O", "2a", 0.2059, 0.4654, 0.6939], ["O", "2a", 0.3765, 0.716, 0.2162], ["O", "2a", 0.4328, 0.3993, 0.3982], ["O", "2a", 0.4535, 0.7044, 0.7852], ["O", "2a", 0.4555, 0.9378, 0.9228]], "relaxed_in": "r²SCAN", "starting_structure": "a calculated one from the Materials Project"}, "ground_state": {"method": "r²SCAN", "program": "our DFT code", "energy_above_hull_meV_per_atom": 3, "magnetic_order": "none"}, "run_times": {"this_property": ["Our DFT code, r²SCAN single point with Bader charges (36 atoms, 100 k-points): 39 s on 16 vCPUs (AMD EPYC)."]}}